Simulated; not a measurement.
{"formula": "Dy3FeO6", "space_group": "Cmc2_1", "property": "Bader charges", "method": {"name": "r²SCAN+U (U = 2.5 eV on Fe), with Bader's analysis of the density", "program": "our DFT code", "known_error": "In our tests on ten compounds of lanthanides with 4f in the core, our DFT code's charge on the lanthanide was 0.03 to 0.08 e higher than VASP's, and no other element's differed by more."}, "notes": ["Sites are numbered by element in the order of the structure's list, and are given only where an element's atoms differ by 0.05 e or more.", "A Bader charge is not an oxidation state: in a salt it's usually smaller, and in an alloy it also counts how the atoms share the space.", "Our own script averages the atoms' charges, and gives any maximum of the density on a bond between two like atoms of a non-metal or metalloid to those atoms.", "The remaining notes are on the crystal's structure and ground state.", "Dy is calculated as trivalent, with its 4f electrons held in the core, so their moment and levels are left out. Its PAW file is pslibrary's, regenerated with an added f projector that was set by agreement with VASP.", "In our tests on oxides, the gap in r²SCAN with a U missed measured ones by 0.5 eV on average, and was about as often too wide as too narrow.", "r²SCAN+U can choose the wrong magnetic order, or give one to a crystal that really has none."], "values": {"mean_charges_e": {"Dy": 2.19, "Fe": 1.74, "O": -1.38}, "charges_of_unlike_sites_e": {"O1": -1.38, "O2": -1.38, "O3": -1.36, "O4": -1.41}, "mean_basin_volumes_Å3": {"Dy": 13.3, "Fe": 10.0, "O": 13.8}}, "structure": {"cell": {"a": 8.823, "b": 11.06, "c": 5.432}, "sites": [["Dy", "4a", 0, 0.1022, 0], ["Dy", "8b", 0.1927, 0.3948, 0.0478], ["Fe", "4a", 0, 0.3077, 0.5765], ["O", "4a", 0, 0.2831, 0.2336], ["O", "4a", 0, 0.4622, 0.7322], ["O", "8b", 0.1586, 0.2363, 0.7586], ["O", "8b", 0.1606, 0.0163, 0.2741]], "relaxed_in": "r²SCAN+U (U = 2.5 eV on Fe)", "starting_structure": "a calculated one from the Open Quantum Materials Database"}, "ground_state": {"method": "r²SCAN+U", "program": "our DFT code", "energy_above_hull_meV_per_atom": 15, "magnetic_order_without_4f_moments": "ferromagnetic"}, "run_times": {"this_property": ["Our DFT code, r²SCAN+U single point with Bader charges (20 atoms, 192 k-points, spin-polarised): 59 s on 16 vCPUs (Intel Xeon)."]}}